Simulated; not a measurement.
{"formula": "Ag2InAlTe4", "space_group": "I-4", "property": "point defect", "of": {"defect": "In on Al's site"}, "method": {"name": "r²SCAN+rVV10 supercell at one k-point, searched from several starting structures in PBEsol, corrected for its size, and set against HSE06's band edges", "program": "VASP 6.6.1, with our DFT code for the band edges and the permittivity, and pydefect 0.10.1 for the correction", "known_error": "This sort of defect wasn't checked systematically, but donors' levels deeper than 0.1 eV were 0.4 eV from measured ones on average, and anion vacancies' 0.6 eV; formation energies were 0.5 eV off for Schottky and Frenkel pairs, nearly all in halides, and a like calculation of neutral oxygen vacancies was 0.8 eV off."}, "notes": ["Charges from +2 to −4 were calculated, in a supercell of 48 atoms whose images lie 11.9 Å apart. There, at one mean-value k-point, away from Γ, VASP relaxed 21 defect structures with PBEsol, and then, with r²SCAN+rVV10, the best at each charge that the defect held. A relaxation stops, often at its first step in the second functional, once it is predicted to gain under 4 meV more in the first or 8 meV in the second, and that gain is counted. One that runs out of steps may have up to 50 meV left. The size correction (after Kumagai and Oba) uses a static permittivity of 10.6 to 10.9 by axis.", "An electron that might trap itself beside it wasn't sought. Only the nearest neighbours are listed, so longer bonds may be left out.", "The remaining notes are on the crystal's structure and ground state.", "r²SCAN+rVV10 puts Cu's and Ag's filled d levels too high, so such a compound's gap is typically 0.6 to 1.1 eV too narrow, and can close.", "With spin–orbit coupling a gap in r²SCAN+rVV10 is usually too narrow, so it needn't be nearer the real one than the gap without."], "caution": "Some of these results are doubtful; see the notes after them.", "structure": {"cell": {"a": 6.407, "c": 12.401}, "sites": [["Ag", "2a", 0, 0, 0], ["Ag", "2c", 0, 0.5, 0.25], ["In", "2b", 0, 0, 0.5], ["Al", "2d", 0, 0.5, 0.75], ["Te", "8g", 0.2374, 0.2584, 0.8693]], "relaxed_in": "r²SCAN+rVV10", "starting_structure": "a calculated one, made by putting other elements into a structure from the Materials Project or the Crystallography Open Database and relaxing it with the learned potential PET-OMat"}, "values": {"stable_charges": null, "transition_levels": null, "formation_energy_with_fermi_level_at_valence_band_top_eV": null, "formation_energy_with_fermi_level_in_mid_gap_eV": null}, "ground_state": {"method": "r²SCAN+rVV10", "program": "our DFT code", "energy_above_hull_meV_per_atom": 0, "magnetic_order": "none"}, "notes_on_the_results": {"notes": ["The band edges are HSE06's, by our DFT code, 1.5 eV apart. Aligned by the mean electrostatic potential, HSE06's valence-band top lies 0.29 eV below r²SCAN+rVV10's, and its conduction-band bottom 0.15 eV above r²SCAN+rVV10's, whose gap is 1.08 eV with the supercell's settings. These values leave out spin–orbit coupling, which narrows the ground state's gap by 0.18 eV. Unless it is said below, a deep level stays put while those edges move, so its depth changes by that edge's shift.", "The defect's levels aren't settled, since at a charge of −2 the whole cell rearranged. Started from the same rearrangement, the perfect supercell gains nothing that matters in PBEsol, so the rearrangement is the defect's own, and reaches too far for this cell.", "The study goes on without counting those runs of the defect, so none of the numbers below is settled. That leaves no calculated state at a charge of −2, though one there may be stable. It may lie far lower, so any formation energy below may be far too high, and any charge beyond those that were calculated is a guess. The states that are counted give no level in the gap.", "At a charge of 0, it has 4 Te at 2.79 Å, where Al had 4 Te at 2.63 Å.", "Formation energy, not settled: 0.04 eV with the Fermi level in mid-gap (0.04 eV at the valence-band top and 0.04 eV at the conduction-band bottom), under the conditions of growth that favour the defect most, with chemical potentials, counted from the elements at 0 K, of −0.52 eV for In and −0.81 eV for Al, in equilibrium with solid AgInTe₂ from the Materials Project.", "At a charge of −2, −3 and −4 at least one starting structure didn't settle, or rearranged the whole cell, and is left out.", "These further numbers aren't settled. A state at a charge of −2 isn't counted, since the whole cell rearranged. If it is counted, then by r²SCAN+rVV10's own states, at 0 and −2, the uncounted state at a charge of −2 misses being stable by 0.87 eV."]}, "run_times": {"this_property": ["Our DFT code, r²SCAN single point, 2 runs (8 atoms): 15 s (36 k-points) and 30 s (144 k-points) on 4 vCPUs (Intel Xeon).", "Our DFT code, r²SCAN single point with band energies, 3 runs (8 atoms): from 8 s (36 k-points, bands at 3 k-points) to 37 s (36 k-points, bands at 49 k-points) on 4 vCPUs, summing to 64 s.", "Our DFT code, HSE06 single point with band energies (8 atoms, 75 k-points, bands at 3 k-points): 99 s on 16 vCPUs (AMD EPYC).", "Our DFT code, r²SCAN DFPT Γ-point phonons, permittivity and Born charges with their ground state (8 atoms, 5×5×5 k-mesh, 7×7×7 k-mesh for the density and further k-points of its own for the field's response): 2.3 min on 16 vCPUs (AMD EPYC).", "pydefect, finite-size charge corrections, 22 runs: 2 to 3 s each on 4 vCPUs (AMD EPYC), summing to 53 s.", "Its runs, timed or not, include those on the perfect crystal, and any on an element, but not those behind its hull of competing phases."]}}